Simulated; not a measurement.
{"formula": "Zn2GeF6", "space_group": "P-31m", "property": "elastic stiffness", "method": {"name": "r²SCAN, from the stresses under strains of about 1% with the atoms relaxed, at 0 K", "program": "dft", "known_error": "In our tests of r²SCAN on semiconductors and insulators without moments, the bulk modulus was typically 6% from the measured one (167 crystals), and the shear modulus 4%, mostly too high (57)."}, "notes": ["The constants are the independent ones, in Voigt's notation, with x along a and y in the plane of a and b.", "The first three moduli are a polycrystal's, as Hill's means of Reuss's and Voigt's bounds, and they give the sound speeds and the Debye temperature. The hydrostatic bulk modulus is a single crystal's, in the limit of zero pressure. The minimum conductivity is Cahill's estimate of what vibrations alone would carry in the same solid fully disordered, at high temperature, and isn't the crystal's.", "An elastically stable crystal can still have unstable vibrations.", "The remaining notes are on the crystal's structure and ground state.", "The gap of a halide in r²SCAN is typically 25 to 35% too narrow, by our tests."], "structure": {"cell": {"a": 5.279, "c": 4.768}, "sites": [["Zn", "2c", "1/3", "2/3", 0], ["Ge", "1b", 0, 0, 0.5], ["F", "6k", 0.351, 0, 0.2282]], "relaxed_in": "r²SCAN", "starting_structure": "a calculated one from the Alexandria database"}, "values": {"bulk_modulus_GPa": 85.7, "shear_modulus_GPa": 26.4, "young_modulus_GPa": 71.9, "poisson_ratio": 0.36, "elastically_stable": true, "elastic_constants_GPa": {"C11": 137, "C12": 83.2, "C13": 70.3, "C33": 86.2, "C44": 33.9, "C15": -7.9}, "density_g_per_cm3": 4.58, "hydrostatic_bulk_modulus_GPa": 81.7, "bulk_modulus_bounds_GPa": [81.7, 89.8], "shear_modulus_bounds_GPa": [24.8, 28.1], "universal_anisotropy_index": 0.77, "bulk_over_shear_modulus": 3.24, "young_moduli_along_x_y_z_GPa": [68.2, 68.2, 41.4], "linear_compressibilities_along_x_y_z_per_TPa": [1.74, 1.74, 8.76], "longitudinal_sound_speed_km_per_s": 5.14, "transverse_sound_speed_km_per_s": 2.4, "mean_sound_speed_km_per_s": 2.7, "debye_temperature_K": 344, "minimum_lattice_thermal_conductivity_W_per_m_K": 1.0}, "ground_state": {"method": "r²SCAN", "program": "dft", "energy_above_hull_meV_per_atom": 108, "magnetic_order": "none"}, "run_times": {"this_property": ["r²SCAN relaxation in a fixed cell for the elastic constants, 4 runs (9 atoms, 150 k-points, 4 steps): 6 to 9 s each on 16 vCPUs (AMD EPYC), summing to 30 s."]}}